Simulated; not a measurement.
{"formula": "YNiZnSi2", "space_group": "I-4m2", "property": "relaxed structure and formation energy", "method": {"name": "r²SCAN", "program": "dft", "known_error": "On alloys and other crystals with few anions or none in our tests, it missed measured formation enthalpies by 0.05 eV per atom and volumes by 1.5% on average. Its competing phases and elements may have used any of our builds. Put on one zero, their energies agreed within 0.13 meV per atom in nine of ten, but about one magnetic run in fifty ended in another state."}, "notes": ["A learned potential took the relaxation's first steps, and DFT finished it. No distortion of lower symmetry was looked for, except any that an order of spins or orbitals brings, so the crystal may be unstable against one.", "The hull is built from a list of measured and predicted phases of these elements, in the same method. Most of those were relaxed by a learned potential and then loosely by DFT, which in a few left the potential's cell as it was.", "In our tests the cohesive energies of 22 transition metals missed by 0.4 eV per atom on average, and a compound carries its elements' errors in proportion.", "The states at the Fermi level are averaged over about 0.1 eV.", "Our list of phases has no other structure of this formula, so none was compared."], "values": {"formation_energy_eV_per_atom": -0.683, "energy_above_hull_meV_per_atom": 26, "cohesive_energy_eV_per_atom": 4.6, "band_gap_eV": 0.0, "states_at_fermi_level_per_eV_per_atom": 0.22, "unenhanced_sommerfeld_coefficient_mJ_per_K2_per_mol_of_atoms": 0.51, "density_g_per_cm3": 5.71, "volume_Å3_per_atom": 15.65, "magnetic_order": "none", "dimensions_of_bonding": 3, "is_polar": false, "nearest_neighbours_Å": {"Si–Si": 2.36, "Ni–Si": 2.38, "Zn–Si": 2.38, "Y–Si": 3.03}, "neighbours": {"Y": "8 Si at 3.03 Å, 4 Ni at 3.20 Å and 4 Zn at 3.20 Å", "Ni": "4 Si at 2.38 Å, 4 Zn at 2.79 Å and 4 Y at 3.20 Å", "Zn": "4 Si at 2.38 Å, 4 Ni at 2.79 Å and 4 Y at 3.20 Å", "Si": "1 Si at 2.36 Å, 2 Ni at 2.38 Å, 2 Zn at 2.38 Å and 4 Y at 3.03 Å"}, "shortest_distances_of_other_pairs_Å": {"Y–Y": 3.94, "Ni–Ni": 3.94, "Zn–Zn": 3.94}, "lowest_mixture_of_other_formulas": [{"formula": "YNiSi2", "space_group": "Cmcm", "share_of_atoms": 0.518, "formation_energy_eV_per_atom": -0.872, "structure_is_from": "the Materials Project"}, {"formula": "Y2Ni3Si6", "space_group": "Cmmm", "share_of_atoms": 0.259, "formation_energy_eV_per_atom": -0.749, "structure_is_from": "our own calculations"}, {"formula": "Y2Zn17", "space_group": "R-3m", "share_of_atoms": 0.224, "formation_energy_eV_per_atom": -0.283, "structure_is_from": "the Materials Project"}], "energy_above_that_mixture_meV_per_atom": 26}, "structure": {"cell": {"a": 3.945, "c": 10.059}, "sites": [["Y", "2a", 0, 0, 0], ["Ni", "2c", 0, 0.5, 0.25], ["Zn", "2d", 0, 0.5, 0.75], ["Si", "4e", 0, 0, 0.3827]], "relaxed_in": "r²SCAN", "before_relaxation": {"source": "a calculated one from the Alexandria database", "space_group": "I-4m2", "cell": {"a": 3.972, "c": 10.115}, "sites": [["Y", "2a", 0, 0, 0], ["Ni", "2c", 0, 0.5, 0.25], ["Zn", "2d", 0, 0.5, 0.75], ["Si", "4e", 0, 0, 0.3829]]}}, "notes_on_the_results": {"notes": ["The formation energy is relative to hcp Y (ferromagnetic in r²SCAN, unlike the real metal; the moments lower that metal by about 40 meV per Y atom), ferromagnetic fcc Ni, hcp Zn and diamond Si.", "No lower state came from starting with parallel spins."]}, "run_times": {"relaxation_and_ground_state": ["The learned potential PET-OMat, first guess at the structure, which DFT may not use (5 atoms): 9 s on 4 vCPUs (AMD EPYC).", "r²SCAN single point, 5 runs (5 atoms): from 6 s (400 k-points, light settings) to 10 s (400 k-points, spin-polarised, light settings) on 4 vCPUs, summing to 45 s.", "r²SCAN relaxation (5 atoms, 512 k-points, 5 steps): 20 s on 4 vCPUs (Intel Xeon).", "r²SCAN single point with band energies (5 atoms, 576 k-points, bands at 284 k-points): 13 s on 4 vCPUs (AMD EPYC).", "Together these used 5.8 vCPU-minutes."]}}